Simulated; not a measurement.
{"formula": "Sr4TlSn3", "space_group": "Pmm2", "property": "plasma frequency and Fermi velocity", "method": {"name": "r²SCAN", "program": "The DFT code and BoltzTraP2 26.3.1", "known_error": "In our tests on 28 metals, its plasma frequencies missed the measured ones by 13% in the median and were mostly too high, most of all in the magnets Fe and FeSn, at 1.7 and 2.6 times the measured."}, "notes": ["BoltzTraP2 interpolated the bands from 358 irreducible k-points. The sums over the Fermi surface are at 300 K, without spin–orbit coupling. The plasma frequency is Drude's, unscreened. All electrons are taken to have one mean free path λ, which isn't calculated. Correlations that make electrons heavier are left out."], "values": {"plasma_frequency_eV": 2.17, "rms_fermi_velocity_1e5_m_per_s": 4.96, "resistivity_times_mean_free_path_1e-16_ohm_m2": 55.5, "lowest_plasma_frequency_eV": 0.68, "highest_plasma_frequency_eV": 3.13, "resistivity_times_mean_free_path_along_best_axis_1e-16_ohm_m2": 27.8, "resistivity_times_mean_free_path_along_worst_axis_1e-16_ohm_m2": 356}, "structure": {"cell": {"a": 4.634, "b": 5.018, "c": 12.126}, "sites": [["Sr", "1a", 0, 0, 0], ["Sr", "1b", 0, 0.5, 0.4987], ["Sr", "1c", 0.5, 0, 0.2713], ["Sr", "1d", 0.5, 0.5, 0.7684], ["Tl", "1a", 0, 0, 0.7169], ["Sn", "1b", 0, 0.5, 0.2106], ["Sn", "1c", 0.5, 0, 0.5566], ["Sn", "1d", 0.5, 0.5, 0.0573]], "relaxed_in": "r²SCAN", "starting_structure": "a calculated one from the Alexandria database"}, "ground_state": {"method": "r²SCAN", "program": "dft", "energy_above_hull_meV_per_atom": 0, "magnetic_order": "none"}, "notes_on_the_results": {"notes": ["The plasma frequency is 3.13 eV along b, 1.97 along a and 0.68 along c, with a root mean square of 2.17. On their own k-mesh, these sums have 0.26 states per eV and atom at the Fermi level.", "The resistivity times λ is 27.8 × 10⁻¹⁶ Ω m² along b, 65.3 along a and 356 along c, with a harmonic mean of 55.5."]}, "run_times": {"this_property": ["r²SCAN single point with band energies, 5 runs (8 atoms, 168 k-points): from 21 s (bands at 140 k-points) to 81 s (bands at 320 k-points) on 4 vCPUs, summing to 4.0 min.", "BoltzTraP2, band interpolation and Boltzmann transport, 3 runs (8 atoms, 5 bands): from 3 s (63 irreducible k-points) to 3 s (358 irreducible k-points) on 4 vCPUs (Intel Xeon), summing to 9 s.", "Together these used 17 vCPU-minutes."]}}